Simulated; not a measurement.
{"formula": "Ti4Ir2O", "space_group": "Fd-3m", "property": "surface energy and work function", "of": {"face": "(1 1 1)", "terminations": ["TiO3, with 3 Ti at 0.39 Å beneath it as cut", "3 Ti, with 3 Ir at 1.52 Å beneath it as cut"]}, "method": {"name": "r²SCAN on a slab", "program": "dft", "known_error": "In our r²SCAN tests on four faces of Fe and Ni, work functions were 0.25 to 1.0 eV too low, and Fe's mean surface energy matched measurement; other magnets' are untested."}, "notes": ["The slab was started in the crystal's magnetic order, and no other was tried at the face.", "The surface stress is rough: in our test on one face of a metal, it went from 0.8 to 1.9 N/m with the mesh and the thickness.", "The cut breaks 36.0 Ti–Ti (3.01 to 3.11 Å), 15.4 Ti–Ir (2.57 to 2.62 Å) and 15.4 Ti–O (2.16 Å) bonds per nm², for the two new faces together.", "The slab's two sides differ, so its energy and stress are their means, and any pair of numbers is in the order of the terminations.", "The slab is bare and stoichiometric. A learned potential (PET-OMat) chose its cut and starting positions, from which r²SCAN relaxed it, with its middle held. A reconstruction may have been missed, and no other thickness was tried.", "The values leave out spin–orbit coupling."], "caution": "The crystal's structure or ground state is in some doubt; see the notes after the results.", "values": {"mean_surface_energy_J_per_m2": 2.25, "work_function_eV": [3.15, 2.94], "mean_tensile_surface_stress_averaged_over_directions_N_per_m": 1.8, "outer_atoms_move_out_from_slab_middle_A": [{"Ti": 0.01, "O": -0.21}, {"Ti": -0.22}]}, "structure": {"origin_choice": 2, "cell": {"a": 11.614}, "sites": [["Ti", "16c", 0, 0, 0], ["Ti", "48f", 0.442, 0.125, 0.125], ["Ir", "32e", 0.2161, 0.2161, 0.2161], ["O", "16d", 0.5, 0.5, 0.5]], "relaxed_in": "r²SCAN", "starting_structure": "a guess, made by putting other elements into another crystal's structure, and relaxing or resizing it with learned potentials", "slab": {"atoms": 56, "thickness_A": 13.4, "surface_cell": {"a": 8.21, "b": 8.21, "gamma": 120.0}}}, "ground_state": {"method": "r²SCAN", "program": "dft", "energy_above_hull_meV_per_atom": 0, "magnetic_order": "ferromagnetic", "kind_of_order_is_decided_in_this_method": false}, "notes_on_the_results": {"notes": ["Another cut of this face gives 2.3 J/m², as the mean of its two sides.", "The remaining notes are on the crystal's structure and ground state.", "The magnetic order is undecided, since the lowest states are too close to rank with confidence. DFT often gives a metal weak moments that the real one lacks, so this one's may not be real."]}, "run_times": {"this_property": ["The learned potential PET-OMat, first guess at the structure, which DFT may not use (28 atoms): 7 s on 4 vCPUs (Intel Xeon).", "The learned potential PET-OMat, screening and relaxations of candidate slabs, 3 runs (at most 96 atoms): from 42 s (1 face) to 1.8 min (4 faces) on 16 vCPUs, summing to 3.2 min.", "r²SCAN relaxation in a fixed cell, 5 runs (spin-polarised, cell with vacuum): from 2.7 min (56 atoms, 25 k-points, 6 steps) to 11 min (56 atoms, 25 k-points, 7 steps) on 16 vCPUs, summing to 36 min.", "r²SCAN single point, 11 runs (spin-polarised): from 1.7 min (56 atoms, 49 k-points, cell with vacuum) to 10 min (28 atoms, 560 k-points) on 16 vCPUs, summing to 51 min.", "Together these used 24 vCPU-hours.", "These runs were for 5 cuts of its faces together."]}}